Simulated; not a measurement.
{"fragment": "RhCl", "formula": "RhCl", "face": "MnP-type RhSi(011)", "about": "Part of a network of reactions for the thermal atomic layer deposition of RhSi on itself. The slab was cut from the crystal at rev-vdW-DF2's lattice (a = 5.570, b = 3.107, c = 6.393 Å), and is 7.0 Å thick, with its lowest 50% of atoms held and Si outermost. In rev-vdW-DF2 it had the lowest surface energy of 38 endings of 9 low-index faces that aren't polar, each in its smallest cell, at chemical potentials midway between those of the film's equilibria with its two neighbouring solids. In rev-vdW-DF2's tests of this slab with Cl, CO and an adatom, a finer k-mesh than the energies' moved an energy of adsorption by up to 0.02 eV (1.2%), and more held layers by 0.05 eV (3.8%), where the percentages are of those energies' mean size. The film is taken to be this form of the crystal, though it may grow in another, or be amorphous.", "method": "Plane-wave PAW DFT. rev-vdW-DF2 made the structures and vibrations, from starts that learned potentials proposed, and r²SCAN+rVV10, optB88-vdW and RPBE are single points on those structures. optB88-vdW is close kin to rev-vdW-DF2, so their agreement shows little, and RPBE has no dispersion, so it binds large fragments too weakly. A star marks what is adsorbed. Each fragment is alone in its cell on a clean face, where a film that grows is crowded and rough. Energies are electronic, with no zero-point energy unless they say so. The slab is Rh48Si48, with its lowest 48 atoms held, in a cell of 1.58 nm² by 25 Å, with a dipole correction. Its k-mesh is 2×2 shifted for structures and 2×2 shifted for energies, which are extrapolated from a Gaussian smearing of 0.2 eV. Each energy had a search for lower electronic states. rev-vdW-DF2's also tested for a magnet, and the other methods have spin only where it found one. Free molecules and solids were relaxed in rev-vdW-DF2 too, in cells and meshes of their own, and each method has one cutoff for them and the slab. Atoms count as bonded within 1.22 times the sum of their covalent radii plus 0.1 Å, and hollows of different stacking aren't told apart. Wavenumbers are with the slab held still, so by the reduced mass the stretch of a bond to one of its atoms is too low, by up to about half where that atom is much the lighter.", "search": "The learned potential PET-MAD relaxed 40 starts, which were made by docking it at random sites. It then tried 16 changes to the lowest. Another learned potential relaxed 48 more starts. DFT relaxed 5 of the proposed structures.", "known_errors": ["Against 9 binding energies of H, O and small molecules on Ru, Rh and Ir, derived from measurements, the mean absolute error was 0.33 eV (29% of the mean size) in rev-vdW-DF2, 0.49 (43%) in r²SCAN+rVV10, 0.33 (29%) in optB88-vdW and 0.29 (25%) in RPBE. In rev-vdW-DF2, all of them were too strong. RPBE's error is mostly that of NH₃ and two alkanes, which it binds too weakly or not at all. In rev-vdW-DF2, 7 differences between them of over 0.2 eV (0.61 on average) were 25% off, and 100% had the right sign. So rev-vdW-DF2 missed our pass mark (0.2 eV and 25%, with differences under 50% off and 85% right in sign). Trends between faces are barely tested. No measured case had a halogen, a precursor or a large ligand, or was on Mo or a compound.", "In all 26 whole reactions that were checked against tabulated enthalpies (of metal halides, carbonyls and RuO₄), all four methods put the way from the gaseous precursor to the film too far uphill, by a mean 1.6 to 1.9 eV a molecule (47% to 57% of the mean size). Their spread doesn't show this error, and how it's shared among the steps is unknown.", "A random 75 early fragments were searched again, about three times as hard and from another seed. In rev-vdW-DF2 that found a state over 0.1 eV lower (3% of a mean formation energy) in 6 of them, by at most 0.8 eV. The larger ones among them had had about 50 to 65 starts on PET-MAD, where later ones have 112."], "formation_energy_eV": {"reaction": "Rh(solid) + HCl(g) → RhCl* + 0.5 H2(g)", "rev-vdW-DF2": -0.7, "r²SCAN+rVV10": -0.77, "optB88-vdW": -0.81, "RPBE": -0.44, "range": "0.37 eV, 54% of their mean size (0.11 eV without RPBE)", "signs": "agree"}, "in_rev-vdW-DF2": {"bonded": "Rh to 4 Rh and 2 Si", "bonds_to_the_slab_Å": {"Rh1–Si(s)": [2.2, 2.35], "Rh1–Rh(s)": [2.69, 2.77, 2.83, 2.95]}, "own_bonds_Å": {"Rh1–Cl2": 2.29}, "bader_charge_e": -0.96, "bader_charges_e": {"Rh1": -0.49, "Cl2": -0.47}, "work_function_eV": {"clean": 4.84, "with_it": 5.13}, "d_band_centre_of_the_bonded_atoms_when_clean_eV": -2.06, "largest_move_of_a_slab_atom_Å": 0.34, "wavenumbers_cm-1": "56 74 130 168 187 326", "poses_and_their_eV_above_it_on_the_structures_mesh": [["Rh to 4 Rh and 2 Si", 0.0], ["Rh to 4 Rh and 2 Si", 0.12], ["Rh to 2 Rh and 2 Si", 0.29]], "structure_Å": "Rh1 0.00 0.00 0.87; Cl2 1.60 0.83 2.28; Si(s) 0.16 -0.13 -1.47; Rh(s) 0.31 2.26 -0.81; Rh(s) 0.84 -2.34 -0.72; Rh(s) -1.83 -1.34 -0.58; Rh(s) 2.43 0.30 -0.44; Si(s) -1.80 1.13 0.27"}, "doubts": ["Some of these results are doubtful; see the notes after them."], "notes_on_the_results": {"doubts": ["In DFT 1 of its 5 starts didn't stay whole, and the lowest of those became Rh* + Cl*, so this minimum may be a high and short-lived one, whose energy is no guide to how strongly the face binds it."]}, "run_times": ["a search for a fragment's poses with the learned potential PET-MAD (98 atoms): 185 s on 16 vCPUs (AMD EPYC).", "relaxations with a learned potential, and not DFT (98 atoms): 5 s on one shared H100.", "rev-vdW-DF2 relaxation of a slab, 6 runs (96 to 98 atoms): 34 to 270 s each on 16 vCPUs (AMD EPYC).", "rev-vdW-DF2 single point on a slab, with a search for lower electronic states, 3 runs (96 to 98 atoms): 30 to 415 s each on 16 vCPUs (AMD EPYC).", "r²SCAN+rVV10 single point on a slab, with a search for lower electronic states, 2 runs (96 to 98 atoms): 109 to 138 s each on 16 vCPUs (AMD EPYC).", "optB88-vdW single point on a slab, with a search for lower electronic states, 2 runs (96 to 98 atoms): 26 to 37 s each on 16 vCPUs (AMD EPYC).", "RPBE single point on a slab, with a search for lower electronic states, 2 runs (96 to 98 atoms): 19 to 37 s each on 16 vCPUs (AMD EPYC).", "rev-vdW-DF2 force constants of an adsorbate by finite differences in the DFT code (98 atoms): 270 s on 16 vCPUs (AMD EPYC)."]}